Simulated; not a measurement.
{"formula": "K6Co2O7", "space_group": "P2_1/c", "property": "magnetic ground state among collinear orders", "method": {"name": "r²SCAN+U (U = 2.3 eV on Co)", "program": "dft", "known_error": "On oxides and halides with a U in our tests, it told rightly whether a magnet has a net moment or is an antiferromagnet in 158 of 184, missed measured ordered moments by 0.3 μB on average, and gave an order to 10 of 11 that really have none. Its competing phases and elements may have used one too. Put on one zero, their energies agreed within 0.13 meV per atom in nine of ten, but about one magnetic run in fifty ended in another state."}, "notes": ["The moments are spins alone, and a site's is that within a sphere whose radius is about 0.4 of its atom's shortest bond.", "A label such as O2 counts that element's sites, in the structure's order.", "In our tests on oxides, the gap in r²SCAN with a U missed measured ones by 0.5 eV on average, and was about as often too wide as too narrow."], "caution": "Some of these results are doubtful; see the notes after them.", "structure": {"cell": {"a": 6.551, "b": 9.07, "c": 11.023, "beta": 124.07}, "sites": [["K", "4e", 0.0808, 0.204, 0.2134], ["K", "4e", 0.3046, 0.5259, 0.0591], ["K", "4e", 0.4385, 0.1513, 0.0703], ["Co", "4e", 0.1883, 0.6428, 0.6357], ["O", "2a", 0, 0, 0], ["O", "4e", 0.0041, 0.1987, 0.4303], ["O", "4e", 0.2508, 0.5922, 0.8087], ["O", "4e", 0.4658, 0.6655, 0.6428]], "relaxed_in": "r²SCAN+U (U = 2.3 eV on Co)", "starting_structure": "a calculated one from the Materials Project"}, "values": {"magnetic_order": "antiferromagnetic", "kind_of_order_is_decided_in_this_method": true, "net_moment_μB_per_formula_unit": 0.0, "site_moments_μB": {"Co": [2.91, -2.91], "O2": [0.41, -0.41], "O3": [0.42, -0.42], "O4": [0.4, -0.4]}, "list_of_orders": [{"order": "the ground state's order (spins opposed in all of the Co–Co pairs at 3.71 Å, all at 5.67 Å, none at 5.84 Å and none at 6.55 Å)", "energy_meV_per_magnetic_atom": -152}, {"order": "spins opposed in all of the Co–Co pairs at 3.71 Å, none at 5.67 Å, none at 5.84 Å and all at 6.55 Å", "energy_meV_per_magnetic_atom": -152}, {"order": "spins opposed in all of the Co–Co pairs at 3.71 Å, half at 5.67 Å, half at 5.84 Å and all at 6.55 Å", "energy_meV_per_magnetic_atom": -151}, {"order": "spins opposed in all of the Co–Co pairs at 3.71 Å, none at 5.67 Å, all at 5.84 Å and none at 6.55 Å", "energy_meV_per_magnetic_atom": -150}, {"order": "parallel spins", "energy_meV_per_magnetic_atom": 0}]}, "ground_state": {"method": "r²SCAN+U", "program": "dft", "energy_above_hull_meV_per_atom": 0}, "notes_on_the_results": {"notes": ["By their coarse meshes of k-points, the list's energies can be several meV off.", "Spins are opposed in all of the Co–Co pairs at 3.67 Å. The spins form alternating (001) layers, 2.1 to 2.5 Å apart. The pairs that O bridges at over 140° are Co–O–Co at 3.67 Å (180°), all opposed.", "This is the lowest state found from 14 collinear starts. The list's distances and energies, per Co, are from rougher runs with fewer k-points, on the structure relaxed from parallel spins. With the two compared states relaxed and with the full k-points, this state lies 157 meV per Co below parallel spins. The list leaves out further states, from −150 up."]}}